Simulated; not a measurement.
{"formula": "GeS", "space_group": "P4/nmm", "property": "Bader charges", "method": {"name": "r²SCAN+rVV10, with Bader's analysis of the density", "program": "our DFT code", "known_error": "In our tests on over 100 crystals, our DFT code's and VASP's mean charges of an element differed by 0.01 e in the median, and by about 0.3 e at most, in perchlorates, where our DFT code's match a calculation with all the electrons."}, "notes": ["A Bader charge is not an oxidation state: in a salt it's usually smaller, and in an alloy it also counts how the atoms share the space.", "Our own script averages the atoms' charges, and gives any maximum of the density on a bond between two like atoms of a non-metal or metalloid to those atoms."], "caution": "The crystal's structure or ground state is in some doubt; see the notes after the results.", "structure": {"origin_choice": 2, "cell": {"a": 3.836, "c": 5.617}, "sites": [["Ge", "2c", 0.25, 0.25, 0.2139], ["S", "2c", 0.25, 0.25, 0.7858]], "relaxed_in": "r²SCAN+rVV10", "starting_structure": "a guess, made by putting other elements into another crystal's structure, and relaxing or resizing it with learned potentials"}, "values": {"mean_charges_e": {"Ge": 0.9, "S": -0.9}, "mean_basin_volumes_Å3": {"Ge": 17.5, "S": 23.8}}, "ground_state": {"method": "r²SCAN+rVV10", "program": "our DFT code", "energy_above_hull_meV_per_atom": 110, "magnetic_order": "none"}, "notes_on_the_results": {"notes": ["The remaining notes are on the crystal's structure and ground state.", "Another structure of this formula, a measured one (COD 2107064) in space group Pnma, lies 90 meV per atom below the crystal.", "At its size, the gap in r²SCAN+rVV10 is typically 20 to 40% too narrow, by our tests, and can be under half the real one."]}, "run_times": {"this_property": ["Our DFT code, r²SCAN+rVV10 single point with Bader charges (4 atoms, 490 k-points): 6 s on 4 vCPUs (AMD EPYC)."]}}